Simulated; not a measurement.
{"formula": "Na3ScCl6", "space_group": "P2_1/c", "property": "infrared spectrum", "method": {"name": "r²SCAN, from the harmonic vibrations at Γ and the Born charges", "program": "dft", "known_error": "In our tests of r²SCAN on 200 measured infrared and Raman lines of 41 crystals, half of the frequencies were within 1.6% and nine in ten within 7%, soft ones worst, but no intensity was compared with a measurement."}, "notes": ["By symmetry, the optical modes are 12Ag + 12Bg, seen in Raman spectra alone; and 17Au + 16Bu, seen in infrared spectra alone.", "Only a few kinds of bond are examined in naming a mode's motion, so it may also stretch others.", "The lines are at their harmonic, transverse frequencies. Stability away from Γ wasn't calculated. Intensities are areas, averaged over directions and for a mole of the formula as it's written. A relative one has the largest as 100, and is null where symmetry forbids the line. Brackets give the direction of the field that is absorbed. Only the main shares of the kinetic energy are given.", "The remaining notes are on the crystal's structure and ground state.", "The gap of a halide in r²SCAN is typically 25 to 35% too narrow, by our tests."], "caution": "Some of these results are doubtful; see the notes after them.", "structure": {"cell": {"a": 6.653, "b": 7.142, "c": 11.884, "beta": 123.66}, "sites": [["Na", "2a", 0, 0, 0], ["Na", "4e", 0.2127, 0.086, 0.7455], ["Sc", "2d", 0.5, 0, 0.5], ["Cl", "4e", 0.1306, 0.1774, 0.4354], ["Cl", "4e", 0.2601, 0.7036, 0.4255], ["Cl", "4e", 0.4037, 0.0531, 0.2665]], "relaxed_in": "r²SCAN", "starting_structure": "a calculated one from the Materials Project"}, "values": {"infrared_active_lines": 33, "strongest_line_cm-1": 285, "its_intensity_km_per_mol": 413, "total_intensity_km_per_mol": 2112, "highest_polar_longitudinal_frequency_cm-1": 360, "lines": [{"frequency_cm-1": 40, "symmetry": "Bu (⊥ b)", "relative_intensity": 14, "raman_active": false, "kinetic_energy": "Cl 68%, Na 22%", "motion": "shifts ScCl₆ groups"}, {"frequency_cm-1": 42, "symmetry": "Au (∥ b)", "relative_intensity": 0, "raman_active": false, "kinetic_energy": "Cl 70%, Na 17%", "motion": "shifts ScCl₆ groups"}, {"frequency_cm-1": 51, "symmetry": "Ag", "relative_intensity": null, "raman_active": true, "kinetic_energy": "Cl 68%, Na 32%", "motion": "turns ScCl₆ groups"}, {"frequency_cm-1": 58, "symmetry": "Bg", "relative_intensity": null, "raman_active": true, "kinetic_energy": "Cl 84%, Na 16%", "motion": "turns ScCl₆ groups"}, {"frequency_cm-1": 71, "symmetry": "Ag", "relative_intensity": null, "raman_active": true, "kinetic_energy": "Cl 92%", "motion": "turns ScCl₆ groups"}, {"frequency_cm-1": 74, "symmetry": "Au (∥ b)", "relative_intensity": 2, "raman_active": false, "kinetic_energy": "Cl 48%, Na 44%"}, {"frequency_cm-1": 83, "symmetry": "Au (∥ b)", "relative_intensity": 1, "raman_active": false, "kinetic_energy": "Cl 45%, Na 41%"}, {"frequency_cm-1": 84, "symmetry": "Bu (⊥ b)", "relative_intensity": 8, "raman_active": false, "kinetic_energy": "Cl 44%, Na 44%"}, {"frequency_cm-1": 85, "symmetry": "Bg", "relative_intensity": null, "raman_active": true, "kinetic_energy": "Cl 81%, Na 19%", "motion": "turns ScCl₆ groups"}, {"frequency_cm-1": 88, "symmetry": "Au (∥ b)", "relative_intensity": 2, "raman_active": false, "kinetic_energy": "Cl 83%", "motion": "bends ScCl₆ groups"}, {"frequency_cm-1": 91, "symmetry": "Bg", "relative_intensity": null, "raman_active": true, "kinetic_energy": "Cl 81%, Na 19%", "motion": "turns ScCl₆ groups"}, {"frequency_cm-1": 91, "symmetry": "Bu (⊥ b)", "relative_intensity": 3, "raman_active": false, "kinetic_energy": "Cl 51%, Na 47%"}, {"frequency_cm-1": 91, "symmetry": "Ag", "relative_intensity": null, "raman_active": true, "kinetic_energy": "Na 81%, Cl 19%"}, {"frequency_cm-1": 93, "symmetry": "Au (∥ b)", "relative_intensity": 2, "raman_active": false, "kinetic_energy": "Na 60%, Cl 38%"}, {"frequency_cm-1": 98, "symmetry": "Ag", "relative_intensity": null, "raman_active": true, "kinetic_energy": "Cl 79%, Na 21%", "motion": "turns ScCl₆ groups"}, {"frequency_cm-1": 100, "symmetry": "Bu (⊥ b)", "relative_intensity": 22, "raman_active": false, "kinetic_energy": "Cl 55%, Na 44%"}, {"frequency_cm-1": 108, "symmetry": "Au (∥ b)", "relative_intensity": 4, "raman_active": false, "kinetic_energy": "Cl 64%, Na 30%"}, {"frequency_cm-1": 112, "symmetry": "Bg", "relative_intensity": null, "raman_active": true, "kinetic_energy": "Na 57%, Cl 43%"}, {"frequency_cm-1": 115, "symmetry": "Bu (⊥ b)", "relative_intensity": 21, "raman_active": false, "kinetic_energy": "Na 51%, Cl 44%"}, {"frequency_cm-1": 117, "symmetry": "Au (∥ b)", "relative_intensity": 0, "raman_active": false, "kinetic_energy": "Cl 54%, Na 36%", "motion": "bends ScCl₆ groups"}, {"frequency_cm-1": 120, "symmetry": "Ag", "relative_intensity": null, "raman_active": true, "kinetic_energy": "Cl 58%, Na 42%"}, {"frequency_cm-1": 122, "symmetry": "Bu (⊥ b)", "relative_intensity": 5, "raman_active": false, "kinetic_energy": "Cl 44%, Na 44%"}, {"frequency_cm-1": 126, "symmetry": "Bg", "relative_intensity": null, "raman_active": true, "kinetic_energy": "Na 51%, Cl 49%"}, {"frequency_cm-1": 129, "symmetry": "Au (∥ b)", "relative_intensity": 1, "raman_active": false, "kinetic_energy": "Na 52%, Cl 34%"}, {"frequency_cm-1": 133, "symmetry": "Bu (⊥ b)", "relative_intensity": 17, "raman_active": false, "kinetic_energy": "Cl 52%, Na 43%"}, {"frequency_cm-1": 136, "symmetry": "Ag", "relative_intensity": null, "raman_active": true, "kinetic_energy": "Na 57%, Cl 43%"}, {"frequency_cm-1": 140, "symmetry": "Au (∥ b)", "relative_intensity": 0, "raman_active": false, "kinetic_energy": "Cl 51%, Na 39%"}, {"frequency_cm-1": 141, "symmetry": "Bg", "relative_intensity": null, "raman_active": true, "kinetic_energy": "Na 69%, Cl 31%"}, {"frequency_cm-1": 147, "symmetry": "Bu (⊥ b)", "relative_intensity": 12, "raman_active": false, "kinetic_energy": "Cl 53%, Na 33%", "motion": "bends ScCl₆ groups"}, {"frequency_cm-1": 154, "symmetry": "Au (∥ b)", "relative_intensity": 0, "raman_active": false, "kinetic_energy": "Na 53%, Cl 46%"}, {"frequency_cm-1": 156, "symmetry": "Bg", "relative_intensity": null, "raman_active": true, "kinetic_energy": "Cl 78%, Na 22%", "motion": "bends ScCl₆ groups"}, {"frequency_cm-1": 157, "symmetry": "Ag", "relative_intensity": null, "raman_active": true, "kinetic_energy": "Cl 92%", "motion": "bends ScCl₆ groups"}, {"frequency_cm-1": 164, "symmetry": "Bu (⊥ b)", "relative_intensity": 8, "raman_active": false, "kinetic_energy": "Na 50%, Cl 41%"}, {"frequency_cm-1": 168, "symmetry": "Ag", "relative_intensity": null, "raman_active": true, "kinetic_energy": "Cl 89%", "motion": "bends ScCl₆ groups"}, {"frequency_cm-1": 168, "symmetry": "Au (∥ b)", "relative_intensity": 44, "raman_active": false, "kinetic_energy": "Cl 58%, Na 36%"}, {"frequency_cm-1": 169, "symmetry": "Bg", "relative_intensity": null, "raman_active": true, "kinetic_energy": "Cl 95%", "motion": "bends ScCl₆ groups"}, {"frequency_cm-1": 171, "symmetry": "Bu (⊥ b)", "relative_intensity": 3, "raman_active": false, "kinetic_energy": "Cl 76%, Na 22%", "motion": "bends ScCl₆ groups"}, {"frequency_cm-1": 173, "symmetry": "Ag", "relative_intensity": null, "raman_active": true, "kinetic_energy": "Cl 61%, Na 39%"}, {"frequency_cm-1": 182, "symmetry": "Bu (⊥ b)", "relative_intensity": 21, "raman_active": false, "kinetic_energy": "Cl 54%, Na 40%"}, {"frequency_cm-1": 185, "symmetry": "Au (∥ b)", "relative_intensity": 10, "raman_active": false, "kinetic_energy": "Cl 53%, Na 41%"}, {"frequency_cm-1": 187, "symmetry": "Bg", "relative_intensity": null, "raman_active": true, "kinetic_energy": "Cl 66%, Na 34%", "motion": "bends ScCl₆ groups"}, {"frequency_cm-1": 201, "symmetry": "Au (∥ b)", "relative_intensity": 0, "raman_active": false, "kinetic_energy": "Na 55%, Cl 41%"}, {"frequency_cm-1": 202, "symmetry": "Bu (⊥ b)", "relative_intensity": 10, "raman_active": false, "kinetic_energy": "Na 56%, Cl 38%"}, {"frequency_cm-1": 209, "symmetry": "Ag", "relative_intensity": null, "raman_active": true, "kinetic_energy": "Cl 100%", "motion": "stretches Sc–Cl antisymmetrically"}, {"frequency_cm-1": 215, "symmetry": "Bu (⊥ b)", "relative_intensity": 1, "raman_active": false, "kinetic_energy": "Na 56%, Cl 35%"}, {"frequency_cm-1": 217, "symmetry": "Ag", "relative_intensity": null, "raman_active": true, "kinetic_energy": "Cl 99%", "motion": "stretches Sc–Cl antisymmetrically"}, {"frequency_cm-1": 218, "symmetry": "Au (∥ b)", "relative_intensity": 3, "raman_active": false, "kinetic_energy": "Na 54%, Cl 40%"}, {"frequency_cm-1": 220, "symmetry": "Bg", "relative_intensity": null, "raman_active": true, "kinetic_energy": "Cl 99%", "motion": "stretches Sc–Cl antisymmetrically"}, {"frequency_cm-1": 237, "symmetry": "Bg", "relative_intensity": null, "raman_active": true, "kinetic_energy": "Cl 93%", "motion": "stretches Sc–Cl antisymmetrically"}, {"frequency_cm-1": 275, "symmetry": "Bu (⊥ b)", "relative_intensity": 81, "raman_active": false, "kinetic_energy": "Sc 59%, Cl 40%", "motion": "stretches Sc–Cl antisymmetrically"}, {"frequency_cm-1": 282, "symmetry": "Bg", "relative_intensity": null, "raman_active": true, "kinetic_energy": "Cl 99%", "motion": "stretches Sc–Cl symmetrically"}, {"frequency_cm-1": 282, "symmetry": "Ag", "relative_intensity": null, "raman_active": true, "kinetic_energy": "Cl 100%", "motion": "stretches Sc–Cl symmetrically"}, {"frequency_cm-1": 285, "symmetry": "Au (∥ b)", "relative_intensity": 100, "raman_active": false, "kinetic_energy": "Sc 61%, Cl 38%", "motion": "stretches Sc–Cl antisymmetrically"}, {"frequency_cm-1": 288, "symmetry": "Bu (⊥ b)", "relative_intensity": 75, "raman_active": false, "kinetic_energy": "Sc 58%, Cl 40%", "motion": "stretches Sc–Cl antisymmetrically"}, {"frequency_cm-1": 303, "symmetry": "Au (∥ b)", "relative_intensity": 2, "raman_active": false, "kinetic_energy": "Sc 60%, Cl 35%", "motion": "stretches Sc–Cl antisymmetrically"}, {"frequency_cm-1": 316, "symmetry": "Bu (⊥ b)", "relative_intensity": 34, "raman_active": false, "kinetic_energy": "Sc 61%, Cl 35%", "motion": "stretches Sc–Cl antisymmetrically"}, {"frequency_cm-1": 319, "symmetry": "Au (∥ b)", "relative_intensity": 2, "raman_active": false, "kinetic_energy": "Sc 62%, Cl 37%", "motion": "stretches Sc–Cl antisymmetrically"}]}, "ground_state": {"method": "r²SCAN", "program": "dft", "energy_above_hull_meV_per_atom": 0, "magnetic_order": "none"}, "notes_on_the_results": {"notes": ["The second strongest line, at 275 cm⁻¹, is 81% as strong as the strongest, so a small error could make them change places.", "The Born charges, as means over directions and each element's atoms, are 1.18 for Na, 3.44 for Sc and −1.17 for Cl. A line's dipole needn't follow from the mean Born charges, since their principal values run from −1.96 to −0.72 for Cl."]}, "run_times": {"this_property": ["r²SCAN DFPT Γ-point phonons, permittivity and Born charges with their ground state (20 atoms, 24 k-points, further k-points of its own for the field's response): 45 s on 16 vCPUs (AMD EPYC)."]}}